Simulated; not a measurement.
{"property": "how strain changes a hop's barrier", "host": "wurtzite ZnO", "formula": "ZnO", "defect": "an interstitial Co", "symbol": "Co_i", "method": "Plane-wave PAW DFT, in a supercell of 140 sites with one k-point away from Γ, Gaussian smearing of 0.01 eV and no symmetry, at 0 K and without vibrations, dispersion or spin–orbit coupling. The starts are the lowest form and the highest saddle of the lowest path for long-range travel that a search with elastic bands had found in r²SCAN, without strain and with an older build. r²SCAN relaxed the atoms to 0.005 eV/Å without strain, and to 0.01 at each strain of the series. The saddle, to twice those forces, came from a minimum-mode search that tested its curvature and order once but not its ends, and was mostly followed by relaxations across that mode and our own Newton steps along it. HSE06, PBEsol and DD-r²SCAN each moved the atoms again, without strain. Each method has its own lattice and elastic constants, and its cutoff's middle is 570 eV in r²SCAN, 510 eV in HSE06, 510 eV in PBEsol and 570 eV in DD-r²SCAN. DD-r²SCAN is a dielectric-dependent global hybrid on r²SCAN, whose 23.1% of exact exchange is the inverse of r²SCAN's optical permittivity. Each relaxed cell was searched for lower electronic states, with an open shell's net spin held. A strained one starts from the unstrained structure and magnetic order, so another form may come lower under strain. Dipoles come from the stress less the perfect supercell's, averaged over the defect's own symmetry. Charged formation energies have Kumagai and Oba's correction, with r²SCAN's static permittivity and its slope in the strain. Their dipoles take the band edge's own slope, in place of the program's estimated offset. A barrier is a plain difference of energies.", "known_error": "This kind missed its check against measurements. The main methods missed five measured migration volumes, all small, by 93% of their mean size on average. Only one was in a host with a gap, germanium, where r²SCAN has the right sign but over twice the size. No saddle's anisotropy was checked. A migration volume can depend on the supercell's size, mostly in oxides and Ge. In r²SCAN a larger supercell changed 13 of 77 migration volumes by over 10% and 0.5 Å³, with a median of 19% among those. Ten of them were among the 32 in oxides, and two among the five in Ge.", "definitions": "Strain and stress are positive in tension. The conventional cell's a lies along x and its b in the plane of x and y, and tensors are listed as xx, yy, zz, yz, xz and xy. The elastic dipole is minus the formation energy's slope in the strain, with the atoms' chemical potentials fixed. The relaxation volume is that energy's slope in the pressure, where 1 Å³ is 6.24 meV/GPa. It's the crystal's change of volume at a fixed number of sites. An atom's listed neighbours are only its nearest, and may leave out bonds that are over about a tenth longer. A charged defect's values depend on where its electrons go, and have the Fermi level tied to the valence band's top unless they name the conduction band. Where a strain splits either edge, dipoles and slopes take its mean. The barrier is the saddle's energy over the lowest form's, which needn't lie beside it, and leaves out the defect's formation. The migration dipole is the saddle's less the mean over the lowest form's orientations, and a positive migration volume means that pressure raises the barrier. Under biaxial strain the crystal is a film on the named plane with a free face, and under uniaxial stress a bar along the named direction with free sides, both by linear elasticity. Slopes are for the printed orientation under each equivalent plane or direction. The series takes at each sign the one that lowers the energy most, as if the defect could turn, and does so for the form and the saddle separately, so it gives the easiest copy of this hop, which needn't be enough for long-range travel. The barrier's slopes hold only while a strain splits the lowest form's orientations by less than kT.", "notes": ["The search for this path had a lower r²SCAN barrier in a larger supercell, so the barrier here, and any rate from it, probably depends on the cell's size.", "Another form lay within 0.15 eV of the lowest, and could fall below it under strain.", "Another path's top lay within 0.15 eV of this saddle, and could come lower under strain.", "This charge needn't be the stable one at a given Fermi level.", "Without strain, one such path runs only within one plane, or any equivalent one, and the search found none as low that spreads further.", "All the methods share a supercell and k-point that needn't have the host's symmetry. Where an unpaired electron has nearly equal orbitals to choose from, that can pick one or turn the dipole.", "In r²SCAN the program doubted the state or energy of the lowest form (changed_orbitals).", "In HSE06 the program doubted the state or energy of the lowest form (changed_orbitals).", "PBEsol has no value for the saddle, since an atom moved 0.46 Å from r²SCAN's structure.", "The series has no value for the saddle at any strain, since its run didn't finish."], "host_crystal": {"space_group": "P6_3mc", "a_b_c_Å": {"r²SCAN": [3.236, 3.236, 5.211], "HSE06": [3.249, 3.249, 5.221], "PBEsol": [3.23, 3.23, 5.213], "DD-r²SCAN": [3.226, 3.226, 5.176]}, "volume_per_atom_Å3": {"r²SCAN": 11.81, "HSE06": 11.94, "PBEsol": 11.77, "DD-r²SCAN": 11.66}, "bulk_modulus_GPa": {"r²SCAN": 150, "HSE06": 145, "PBEsol": 145, "DD-r²SCAN": 158}, "elastic_constants_in_r²SCAN_GPa": {"C11": 210, "C12": 130, "C13": 113, "C33": 222, "C44": 38, "C66": 40}, "band_gap_eV": {"r²SCAN": 1.26, "HSE06": 2.52, "PBEsol": 0.72, "DD-r²SCAN": 3.41}, "gap_under_pressure_meV_per_GPa": {"r²SCAN": 10.3, "HSE06": 16.1, "PBEsol": 9.9, "DD-r²SCAN": 15.4}}, "lowest_form": {"charge": 2, "net_spin_μB": 3, "structure_in_r²SCAN": {"point_group_within_0.04_Å": "3m", "in_words": "One Co lies between the sites, with 3 O at 2.04 to 2.05 Å, 3 O at 2.27 Å, 3 Zn at 2.41 Å and 3 Zn at 2.70 Å. The host's other largest moves are Zn by 0.36 Å, Zn by 0.36 Å and Zn by 0.36 Å. The largest moments, in μB, are 2.56 on Co.", "nearest_atoms_Å": ["Co 0.00 0.00 0.00", "O 0.00 1.77 1.02", "O 1.54 -0.89 1.02", "O -1.54 -0.89 1.02", "O 0.00 -1.77 -1.42", "O 1.53 0.89 -1.42", "O -1.53 0.89 -1.42", "Zn 0.00 2.16 -1.08", "Zn 1.87 -1.08 -1.08", "Zn -1.87 -1.08 -1.08", "Zn 1.71 0.99 1.84", "Zn -1.72 0.99 1.84", "Zn 0.00 -1.99 1.82"]}, "Bader_charges_and_volumes_in_r²SCAN": "Co +1.23 e and 8.5 Å³; the perfect host's O -1.29 e and 13.1 Å³; the perfect host's Zn +1.29 e and 10.5 Å³", "elastic_dipole_eV": {"r²SCAN": [14.6, 14.6, 9.7, 0.0, 0.0, 0.0], "HSE06": [13.9, 13.9, 8.4, 0.0, 0.0, 0.0], "PBEsol": [14.0, 14.0, 9.3, 0.0, 0.0, 0.0], "DD-r²SCAN": [14.4, 14.4, 8.6, 0.0, 0.0, 0.0]}, "relaxation_volume_Å3": {"r²SCAN": 13.8, "HSE06": 13.2, "PBEsol": 13.7, "DD-r²SCAN": 12.5}, "relaxation_volume_with_the_Fermi_level_at_the_conduction_band_Å3": {"r²SCAN": 17.1, "HSE06": 18.4, "PBEsol": 16.9, "DD-r²SCAN": 17.5}}, "saddle": {"charge": 2, "net_spin_μB": 3, "structure_in_r²SCAN": {"point_group_within_0.04_Å": "1", "in_words": "One Co lies between the sites, with 3 O at 1.86 to 1.94 Å and 3 Zn at 2.41 to 2.58 Å. One Zn lies between the sites, with 3 O at 1.84 to 2.03 Å and 1 Co at 2.41 Å. A site of Zn, which in the perfect crystal has 4 neighbours at a mean 1.97 Å, is empty, with 2 O at 1.88 to 1.97 Å and 2 O at 2.20 to 2.29 Å from its middle. The host's other largest moves are Zn by 0.69 Å, Zn by 0.48 Å and O by 0.32 Å. The largest moments, in μB, are 2.47 on Co, 0.13 on O, 0.12 on O and 0.12 on O.", "nearest_atoms_Å": ["Zn 0.36 -0.60 0.85", "Co -0.18 0.67 -1.12", "O -0.13 -0.12 2.56", "O 1.42 0.81 -0.17", "O -1.93 0.97 -0.56", "O -0.13 -1.93 -0.39", "O -0.22 -0.02 -2.93", "Zn -2.16 1.02 -2.61", "Zn 1.57 0.92 -3.01"]}, "Bader_charges_and_volumes_in_r²SCAN": "Co +1.15 e and 10.7 Å³; Zn +1.20 e and 10.8 Å³", "elastic_dipole_eV": {"r²SCAN": [20.5, 19.1, 18.8, -0.6, 1.1, -0.6], "HSE06": [19.9, 18.3, 18.3, -0.6, 1.2, -0.8], "DD-r²SCAN": [21.2, 18.7, 18.7, -0.4, 1.2, -0.6]}, "relaxation_volume_Å3": {"r²SCAN": 20.8, "HSE06": 20.8, "DD-r²SCAN": 19.8}, "relaxation_volume_with_the_Fermi_level_at_the_conduction_band_Å3": {"r²SCAN": 24.1, "HSE06": 26.0, "DD-r²SCAN": 24.7}}, "hop": {"largest_moves_between_its_ends": "Co by (-0.4, -1.6, 0.8) Å and Zn by (1.3, -0.6, 0.7) Å", "barrier_eV": {"r²SCAN": 0.62, "HSE06": 0.7, "DD-r²SCAN": 0.88}, "migration_dipole_eV": {"r²SCAN": [6.0, 4.6, 9.2, -0.6, 1.1, -0.6], "HSE06": [6.1, 4.4, 9.9, -0.6, 1.2, -0.8], "DD-r²SCAN": [6.9, 4.4, 10.1, -0.4, 1.2, -0.6]}, "migration_volume_Å3": {"r²SCAN": 7.1, "HSE06": 7.6, "DD-r²SCAN": 7.3}, "slopes_of_the_barrier": {"meV_per_%_of_biaxial_strain": {"(0 0 1)": {"r²SCAN": -12, "HSE06": -10, "DD-r²SCAN": -9}}, "meV_per_%_of_strain_under_uniaxial_stress": {"[1 0 0]": {"r²SCAN": -14, "HSE06": -15, "DD-r²SCAN": -21}, "[1 1 0]": {"r²SCAN": 10, "HSE06": 13, "DD-r²SCAN": 14}, "[0 1 0]": {"r²SCAN": -6, "HSE06": -6, "DD-r²SCAN": -1}}}, "classical_rates_with_an_assumed_prefactor_of_1e13_per_s": {"at_400_°C": {"log10_of_hops_per_s": {"r²SCAN": 8.4, "HSE06": 7.7, "DD-r²SCAN": 6.4}, "factor_at_1_GPa_of_pressure": {"r²SCAN": 0.47, "HSE06": 0.44, "DD-r²SCAN": 0.45}, "range_of_the_methods_in_decades": 1.9}}}, "agreement_of_the_methods": "Each of the defect's volumes and slopes has 3 to 4 methods. Of the 8 that aren't close to zero, they agree on every sign, and their range is a median 9% of the largest size.", "series_in_r²SCAN": {"hydrostatic_pressure": {"volume_change_%": [-1.5, 0.0, 1.5], "pressure_GPa": [2.33, 0.0, -2.17], "lowest_form": {"mean_distance_from_Co_to_its_6_nearest_O_Å": [2.146, 2.16, 2.175]}, "saddle": {"mean_distance_from_Co_to_its_3_nearest_O_Å": [null, 1.887, null]}, "barrier_eV": [null, 0.619, null]}, "biaxial_strain_on_(0 0 1)": {"strain_%": [-2.0, -1.0, 0.0, 1.0, 2.0], "stress_GPa": [-4.6, -2.27, 0.0, 2.19, 4.27], "volume_change_per_unit_strain": 0.98, "lowest_form": {"mean_distance_from_Co_to_its_6_nearest_O_Å": [2.149, 2.156, 2.16, 2.165, 2.172]}, "saddle": {"mean_distance_from_Co_to_its_3_nearest_O_Å": [null, null, 1.887, null, null]}, "barrier_eV": [null, null, 0.619, null, null]}, "uniaxial_stress_along_[1 0 0]_unless_another_is_named": {"strain_%": [-1.0, 0.0, 1.0], "stress_GPa": [-1.21, 0.0, 1.18], "volume_change_per_unit_strain": 0.26, "lowest_form": {"mean_distance_from_Co_to_its_6_nearest_O_Å": [2.159, 2.16, 2.162]}, "saddle": {"mean_distance_from_Co_to_its_3_nearest_O_Å": [null, 1.887, null]}, "barrier_eV": [null, 0.619, null]}}, "run_times": ["r²SCAN relaxation and search for lower states of the perfect supercell, in the DFT code (140 atoms): 112 s on 8 vCPUs (AMD EPYC).", "r²SCAN relaxation and search for lower states, in the DFT code (141 atoms): 1,189 s on 8 vCPUs (Intel Xeon).", "r²SCAN relaxations and searches for lower states under strain of the perfect supercell, in the DFT code, 4 runs (140 atoms): 156 to 310 s each on 8 vCPUs (AMD EPYC).", "r²SCAN relaxations and searches for lower states under strain, in the DFT code (141 atoms): 7,885 s on 8 vCPUs (Intel Xeon).", "r²SCAN saddle search and search for lower states, in the DFT code (141 atoms): 6,877 s on 8 vCPUs (Intel Xeon).", "HSE06 relaxation and search for lower states of the perfect supercell, in the DFT code (140 atoms): 24 s on one H200.", "HSE06 relaxation and search for lower states, in the DFT code (141 atoms): 4,463 s on 16 vCPUs (Intel Xeon).", "HSE06 saddle search and search for lower states, in the DFT code (141 atoms): 3,768 s on 16 vCPUs (Intel Xeon).", "PBEsol relaxation and search for lower states of the perfect supercell, in the DFT code (140 atoms): 54 s on 8 vCPUs (AMD EPYC).", "PBEsol relaxation and search for lower states, in the DFT code (141 atoms): 340 s on 8 vCPUs (Intel Xeon).", "PBEsol saddle search and search for lower states, in the DFT code (141 atoms): 4,353 s on 8 vCPUs (Intel Xeon).", "DD-r²SCAN relaxation and search for lower states of the perfect supercell, in the DFT code (140 atoms): 31 s on one H200.", "DD-r²SCAN relaxation and search for lower states, in the DFT code (141 atoms): 71 s on one H100.", "DD-r²SCAN saddle search and search for lower states, in the DFT code (141 atoms): 91 s on one H100."]}